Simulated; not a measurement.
{"formula": "BaAg2Sn2", "space_group": "I4/mmm", "property": "Raman spectrum", "method": {"name": "harmonic modes at Γ, from force constants by perturbation theory in r²SCAN", "program": "The DFT code, with our own scripts for the modes and their symmetries", "known_error": "In our tests on 8 metals, half of 23 measured Raman lines were met within 2.1%, but three were 13 to 15% off."}, "notes": ["The lines' areas aren't calculated.", "The k-points can move a metal's low modes far: in our tests a denser mesh raised one by half in one metal, and made a large imaginary one real in another.", "The values leave out spin–orbit coupling."], "caution": "Some of these results are doubtful; see the notes after them.", "values": {"lines_allowed_by_symmetry": 4, "strongest_line_cm-1": null, "strongest_line_percent_of_area": null, "strongest_line_efficiency_1e-9_per_cm_per_sr": null, "total_efficiency_1e-9_per_cm_per_sr": null, "lines": [{"frequency_cm-1": 16, "symmetry": "Eg", "kinetic_energy_and_motion": "Ag 60%, Sn 40%"}, {"frequency_cm-1": 81, "symmetry": "B1g", "kinetic_energy_and_motion": "Ag 100%"}, {"frequency_cm-1": 141, "symmetry": "Eg", "kinetic_energy_and_motion": "Sn 60%, Ag 40%"}, {"frequency_cm-1": 152, "symmetry": "A1g", "kinetic_energy_and_motion": "Sn 100%"}], "optical_modes_by_where_symmetry_allows_them": {"Raman": "A1g + B1g + 2Eg", "infrared": "2A2u + 2Eu"}}, "structure": {"cell": {"a": 4.85, "c": 11.504}, "sites": [["Ba", "2a", 0, 0, 0], ["Ag", "4d", 0, 0.5, 0.25], ["Sn", "4e", 0, 0, 0.3746]], "relaxed_in": "r²SCAN", "starting_structure": "a measured one from the Crystallography Open Database"}, "ground_state": {"method": "r²SCAN", "program": "dft", "energy_above_hull_meV_per_atom": 0, "magnetic_order": "none"}, "notes_on_the_results": {"notes": ["In r²SCAN the crystal has no gap, so any laser would be in resonance.", "The lowest frequency is too near zero to tell whether the crystal would distort, since for such a vibration a real one under 20 cm⁻¹ can't be told from an imaginary one.", "A separate calculation of its harmonic spectrum, by frozen waves, found no imaginary mode at its own wavevectors.", "The remaining notes are on the crystal's structure and ground state.", "Learned potentials relaxed some other structures of this formula and put them higher, and DFT didn't calculate them, so one may still be lower."]}, "run_times": {"this_property": ["r²SCAN DFPT Γ-point phonons with their ground state (5 atoms, 600 k-points): 90 s on 16 vCPUs (AMD EPYC)."]}}